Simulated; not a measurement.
{"material": "amorphous SiO₂/largely crystalline HfO₂ with an oxide layer of 50% Be and 50% Cs", "family": "dipole layers between amorphous silica and largely crystalline hafnia", "design": {"dopant": "Cs", "codopant": "Be", "share": 50}, "added_cations_1e14_per_cm2": {"Be": 3.63, "Cs": 3.63}, "method": "Learned potentials made this structure. NEP89 quenched the two films, and PET-MAD relaxed them, and then, with every mass set to 25 u, melted the middle of the stack at 5000 K, held it at 3200 K for 4.5 ps, cooled it to 1400 K in 9 ps and then to 100 K, and relaxed it. r²SCAN at 500 eV (PAW, Γ point, dipole correction) then relaxed it for up to 12 steps, towards 0.12 eV/Å. Atoms tagged 0 stayed where the potentials put them, and those tagged 2 moved as one body. The undoped stacks' and crystalline oxides' values were calculated beforehand in the DFT code, with the same PAW files. A threshold shift is the vacuum step of a blank, which is the same stack with a layer of HfO₂, less this stack's.", "check_against_measurements": "This method missed its check: for six elements, differences between mean shifts were 0.32 V off, where 0.25 was allowed and predicting no change gives 0.44. That supports a large change's direction, and not its size. The other quantities are unchecked. No measured shift was compared for Be. No measured shift was compared for Cs.", "limits": "There is no silicon channel, gate metal or fixed charge, and the layer was put at the interface by hand. The potentials have no explicit long-range electrostatics. PET-MAD's energies favour large dipoles more than r²SCAN's do, so it probably exaggerates differences between layers. The slab's free faces can set its gap. The melt's height is fixed by an assumed volume for each oxide, which the added thickness mostly repeats.", "note": "This is one small glass. Its step scatters from glass to glass by 0.6 to 1.2 V, depending on the layer, so only the mean of many is a prediction. A state's shares are as the DFT code divides it among the atoms, and another division would give other shares.", "zero_of_the_shifts": "The blank only adds HfO₂ to HfO₂, which should shift nothing, yet its vacuum step lies 0.26 ± 0.05 V from that of the stack with no layer, for an unknown cause. So the zero of these shifts is unsure by about that much, and those from the blank were mostly more negative than the measured ones.", "threshold_shift_of_all_cells_V": {"mean": -1.373, "standard_error": 0.101, "cells": 124, "mean_from_the_stack_with_no_layer": -1.105}, "r2SCAN": {"vacuum_step_hafnia_less_silica_eV": -0.601, "slab_gap_eV": 4.181, "highest_filled_state_shares": {"O": 0.93, "Si": 0.0, "Hf": 0.03, "Cs": 0.02, "Be": 0.02}, "lowest_empty_state_shares": {"O": 0.39, "Si": 0.0, "Hf": 0.6, "Cs": 0.0, "Be": 0.0}, "threshold_shift_V": -0.544, "largest_force_left_eV_per_angstrom": 0.068, "dopants": {"Be": {"effective_coordination_number": 3.11, "oxygen_bond_angstrom": 1.583, "share_of_its_oxygens_on_Si": 0.33, "share_of_its_oxygens_on_Hf": 0.67}, "Cs": {"effective_coordination_number": 5.93, "oxygen_bond_angstrom": 3.181, "share_of_its_oxygens_on_Si": 0.47, "share_of_its_oxygens_on_Hf": 0.53}}, "Si_O_Si_bridges": 46, "oxygens_on_one_Si": 4, "O_O_bonds": 0}, "structure_from_the_learned_potentials": {"cell_angstrom": [10.5, 10.5, 29.0], "elements": "O O O O O O O O O Si O O Si Si O Si Si Si O O O O O O O Si O O O O O Si O O O O O O O O O O Si Si Si O Si O O O Si O O O Si Si O O Si Si Si O Si O Si Si O O Si O Si Si O Hf O O Hf Hf Hf O O Hf Hf O O O O Hf O O O O Hf Hf Hf Hf Hf O O O O Hf Hf O O O Hf O Hf O O O Hf Hf O O Hf O O Hf O Hf O O O Hf Hf O O O O O O Hf O O O O O O O O O O O Cs O Cs Cs O O Be Be Cs Be Be O O", "tags": "01101110110101000101001000100111001000011100110111111101000100000100111121112212122111121122111111222112222212221121222222121221111122122212111111111111111111", "positions_angstrom": [[2.528, 2.356, 7.753], [0.741, 9.259, 9.974], [9.454, 9.376, 12.499], [9.384, 2.866, 5.48], [2.546, 2.205, 12.548], [1.334, 2.734, 14.865], [8.911, 0.067, 14.762], [5.701, 1.542, 8.138], [4.18, 2.132, 10.359], [1.558, 7.848, 9.885], [9.777, 0.232, 5.75], [2.71, 7.948, 11.001], [1.121, 2.605, 8.527], [9.379, 0.345, 13.294], [4.651, 5.591, 5.21], [5.046, 5.304, 8.365], [5.757, 1.38, 6.525], [9.652, 9.504, 9.75], [10.267, 6.33, 7.566], [0.244, 1.161, 13.032], [6.161, 8.542, 7.868], [0.676, 4.146, 8.37], [4.708, 8.897, 12.304], [8.3, 8.687, 6.198], [2.06, 7.514, 8.351], [2.782, 2.344, 6.134], [2.834, 0.084, 11.214], [6.246, 7.569, 5.425], [6.214, 5.723, 7.333], [8.947, 8.078, 10.086], [0.642, 6.646, 10.45], [9.535, 6.68, 10.64], [2.756, 3.814, 5.446], [6.211, 10.37, 6.051], [8.955, 0.349, 10.31], [10.495, 1.789, 7.686], [9.468, 9.701, 8.204], [2.093, 6.323, 6.041], [4.251, 1.66, 5.912], [4.451, 9.269, 9.656], [1.492, 2.15, 10.055], [6.418, 7.848, 10.532], [6.706, 8.83, 6.371], [8.045, 3.649, 6.067], [3.667, 9.239, 11.088], [6.872, 2.132, 10.393], [3.29, 5.213, 6.029], [7.17, 8.184, 13.038], [8.259, 1.354, 12.564], [4.707, 6.647, 9.173], [2.754, 1.69, 11.021], [5.532, 4.034, 9.231], [6.61, 10.279, 11.403], [9.176, 6.676, 12.228], [1.117, 7.121, 7.08], [7.681, 0.936, 11.114], [1.428, 1.684, 5.486], [7.371, 4.934, 5.238], [9.78, 4.975, 8.332], [1.629, 1.568, 13.808], [6.162, 5.963, 5.727], [6.855, 2.518, 6.09], [9.676, 9.382, 6.634], [8.59, 4.231, 7.507], [10.389, 1.69, 6.054], [5.467, 8.073, 9.231], [3.717, 4.89, 7.559], [0.492, 8.458, 6.388], [6.272, 8.777, 11.845], [9.092, 5.37, 9.777], [5.531, 2.433, 9.5], [8.819, 8.011, 13.164], [3.581, 9.138, 23.79], [3.653, 4.153, 18.036], [1.636, 3.085, 17.741], [8.003, 9.059, 16.642], [1.832, 2.738, 23.359], [1.832, 7.986, 23.357], [0.167, 4.433, 18.251], [7.084, 6.697, 23.726], [1.85, 0.508, 18.074], [3.581, 5.322, 22.259], [5.332, 7.986, 23.358], [5.276, 5.49, 18.056], [7.452, 4.524, 16.236], [0.21, 3.013, 19.91], [7.079, 5.492, 20.108], [0.085, 0.073, 22.259], [0.071, 5.897, 19.934], [2.018, 5.612, 18.099], [0.08, 3.888, 23.783], [5.331, 9.453, 21.97], [1.81, 1.786, 19.645], [5.36, 1.571, 19.569], [5.323, 6.64, 19.695], [0.074, 9.885, 18.181], [6.998, 4.173, 18.174], [3.86, 7.923, 19.259], [0.083, 6.699, 23.726], [3.583, 1.448, 23.732], [1.832, 4.202, 21.968], [7.373, 9.678, 18.342], [3.385, 9.63, 18.287], [8.834, 9.457, 21.966], [1.834, 1.475, 21.778], [8.835, 6.728, 21.772], [8.832, 2.736, 23.352], [0.083, 9.14, 23.783], [8.896, 1.903, 19.701], [7.079, 3.886, 23.779], [5.329, 1.474, 21.772], [7.083, 1.447, 23.723], [8.649, 6.89, 19.638], [2.016, 6.83, 19.646], [5.332, 6.725, 21.774], [8.876, 0.632, 18.138], [5.33, 2.736, 23.353], [8.831, 4.205, 21.964], [8.838, 1.477, 21.77], [0.081, 5.322, 22.257], [1.834, 6.724, 21.774], [7.082, 0.07, 22.257], [0.13, 0.432, 20.104], [3.582, 3.889, 23.785], [0.358, 9.477, 16.235], [7.081, 5.322, 22.257], [3.582, 0.071, 22.263], [8.62, 5.912, 17.969], [5.371, 10.476, 18.133], [3.075, 9.17, 16.423], [3.596, 5.521, 20.176], [3.558, 0.307, 20.113], [1.835, 9.45, 21.966], [8.833, 7.989, 23.354], [7.102, 0.303, 20.143], [3.582, 6.697, 23.729], [0.082, 1.447, 23.729], [5.33, 4.203, 21.963], [1.481, 8.545, 18.844], [7.082, 9.138, 23.783], [7.02, 2.781, 19.813], [10.255, 4.876, 16.358], [3.583, 2.799, 19.6], [6.79, 7.928, 19.224], [5.422, 2.876, 17.884], [9.217, 3.906, 13.745], [3.394, 3.863, 16.142], [5.942, 7.181, 15.62], [5.34, 1.466, 15.153], [8.896, 3.369, 18.264], [2.257, 0.29, 14.538], [9.214, 9.23, 15.589], [8.781, 5.206, 16.562], [1.64, 6.659, 15.119], [2.028, 3.169, 16.136], [1.862, 9.874, 15.717], [9.274, 7.82, 14.658], [9.212, 8.683, 19.107]]}, "structure_after_r2SCAN": {"cell_angstrom": [10.5, 10.5, 29.0], "elements": "O O O O O O O O O Si O O Si Si O Si Si Si O O O O O O O Si O O O O O Si O O O O O O O O O O Si Si Si O Si O O O Si O O O Si Si O O Si Si Si O Si O Si Si O O Si O Si Si O Hf O O Hf Hf Hf O O Hf Hf O O O O Hf O O O O Hf Hf Hf Hf Hf O O O O Hf Hf O O O Hf O Hf O O O Hf Hf O O Hf O O Hf O Hf O O O Hf Hf O O O O O O Hf O O O O O O O O O O O Cs O Cs Cs O O Be Be Cs Be Be O O", "tags": "01101110110101000101001000100111001000011100110111111101000100000100111121112212122111121122111111222112222212221121222222121221111122122212111111111111111111", "positions_angstrom": [[2.528, 2.356, 7.753], [0.776, 9.281, 9.952], [9.558, 9.47, 12.498], [9.384, 2.866, 5.48], [2.628, 2.275, 12.523], [1.566, 2.833, 14.906], [9.003, 0.178, 14.754], [5.701, 1.542, 8.138], [4.204, 2.126, 10.337], [1.586, 7.866, 9.887], [9.777, 0.232, 5.75], [2.746, 7.972, 10.994], [1.121, 2.605, 8.527], [9.485, 0.446, 13.292], [4.651, 5.591, 5.21], [5.046, 5.304, 8.365], [5.757, 1.38, 6.525], [9.685, 9.527, 9.752], [10.267, 6.33, 7.566], [0.34, 1.294, 13.083], [6.161, 8.542, 7.868], [0.676, 4.146, 8.37], [4.763, 8.928, 12.293], [8.3, 8.687, 6.198], [2.06, 7.514, 8.351], [2.782, 2.344, 6.134], [2.853, 0.101, 11.225], [6.246, 7.569, 5.425], [6.214, 5.723, 7.333], [8.986, 8.103, 10.103], [0.674, 6.664, 10.449], [9.57, 6.703, 10.66], [2.756, 3.814, 5.446], [6.211, 10.37, 6.051], [8.996, 0.387, 10.281], [10.495, 1.789, 7.686], [9.468, 9.701, 8.204], [2.093, 6.323, 6.041], [4.251, 1.66, 5.912], [4.477, 9.286, 9.658], [1.507, 2.155, 10.052], [6.456, 7.884, 10.53], [6.706, 8.83, 6.371], [8.045, 3.649, 6.067], [3.701, 9.266, 11.095], [6.909, 2.158, 10.375], [3.29, 5.213, 6.029], [7.262, 8.26, 13.02], [8.364, 1.432, 12.529], [4.73, 6.649, 9.185], [2.781, 1.707, 11.016], [5.539, 4.037, 9.223], [6.67, 10.33, 11.409], [9.254, 6.749, 12.258], [1.117, 7.121, 7.08], [7.743, 0.984, 11.11], [1.428, 1.684, 5.486], [7.371, 4.934, 5.238], [9.78, 4.975, 8.332], [1.76, 1.664, 13.829], [6.162, 5.963, 5.727], [6.855, 2.518, 6.09], [9.676, 9.382, 6.634], [8.59, 4.231, 7.507], [10.389, 1.69, 6.054], [5.484, 8.081, 9.242], [3.717, 4.89, 7.559], [0.492, 8.458, 6.388], [6.332, 8.827, 11.84], [9.116, 5.397, 9.784], [5.555, 2.437, 9.498], [8.914, 8.108, 13.178], [3.842, 9.406, 23.811], [3.9, 4.382, 18.037], [1.882, 3.317, 17.757], [8.132, 9.229, 16.665], [2.093, 3.006, 23.38], [2.094, 8.254, 23.378], [0.407, 4.67, 18.285], [7.345, 6.965, 23.747], [2.081, 0.752, 18.076], [3.842, 5.59, 22.28], [5.594, 8.254, 23.379], [5.521, 5.722, 18.08], [7.697, 4.784, 16.27], [0.459, 3.258, 19.929], [7.336, 5.73, 20.119], [0.347, 0.341, 22.28], [0.333, 6.137, 19.962], [2.268, 5.847, 18.116], [0.341, 4.156, 23.804], [5.592, 9.721, 21.991], [2.052, 2.025, 19.663], [5.603, 1.815, 19.586], [5.576, 6.878, 19.719], [0.316, 10.111, 18.21], [7.251, 4.417, 18.208], [4.118, 8.137, 19.218], [0.344, 6.967, 23.747], [3.845, 1.716, 23.753], [2.094, 4.47, 21.989], [7.597, 9.9, 18.37], [3.612, 9.864, 18.314], [9.096, 9.725, 21.987], [2.096, 1.743, 21.799], [9.097, 6.996, 21.793], [9.093, 3.004, 23.373], [0.344, 9.408, 23.804], [9.132, 2.124, 19.712], [7.341, 4.154, 23.8], [5.59, 1.742, 21.793], [7.345, 1.715, 23.744], [8.905, 7.131, 19.669], [2.274, 7.067, 19.661], [5.593, 6.993, 21.795], [9.114, 0.848, 18.147], [5.592, 3.004, 23.374], [9.093, 4.473, 21.986], [9.099, 1.745, 21.791], [0.343, 5.59, 22.278], [2.096, 6.992, 21.795], [7.344, 0.338, 22.278], [0.377, 0.676, 20.118], [3.844, 4.157, 23.806], [0.518, 9.638, 16.258], [7.342, 5.59, 22.278], [3.844, 0.339, 22.284], [8.912, 6.138, 18.008], [5.603, 10.712, 18.162], [3.265, 9.381, 16.463], [3.852, 5.77, 20.197], [3.801, 0.555, 20.126], [2.096, 9.718, 21.987], [9.095, 8.257, 23.375], [7.363, 0.562, 20.158], [3.843, 6.965, 23.75], [0.344, 1.715, 23.75], [5.591, 4.471, 21.984], [1.737, 8.81, 18.918], [7.344, 9.406, 23.804], [7.259, 3.03, 19.833], [10.5, 5.074, 16.376], [3.827, 3.046, 19.612], [7.046, 8.173, 19.298], [5.668, 3.11, 17.896], [9.406, 3.981, 13.879], [3.617, 4.088, 16.137], [6.06, 7.342, 15.629], [5.534, 1.648, 15.241], [9.142, 3.586, 18.284], [2.381, 0.355, 14.496], [9.33, 9.371, 15.616], [9.035, 5.454, 16.599], [1.837, 6.856, 15.109], [2.252, 3.372, 16.157], [2.023, 10.019, 15.743], [9.365, 7.947, 14.676], [9.455, 8.912, 19.109]]}, "run_times": ["melt and quench of 2 cells with the learned potential PET-MAD, 64 runs (158 atoms): 2,095 to 4,221 s each on 4 vCPUs (AMD EPYC, Intel Xeon).", "r²SCAN relaxation, 125 runs (158 atoms): 93 to 1,151 s each on 16 vCPUs (AMD EPYC, Intel Xeon).", "HSE06 single point, 4 runs (158 atoms): 336 to 896 s each on 16 vCPUs (AMD EPYC, Intel Xeon)."]}